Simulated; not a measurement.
{"formula": "Cs2KGaCl6", "space_group": "Fm-3m", "property": "refractive index and optical absorption", "method": {"name": "r²SCAN+rVV10 by independent particles, moved to HSE06's gap, without excitons, local fields, phonons or spin–orbit coupling", "program": "dft", "known_error": "In our tests on 54 crystals with direct gaps over 1.2 eV, it missed the refractive index measured below the gap by 3% on average, while Abbe numbers were about a quarter too high, and absorption near the edge was often only half the measured."}, "notes": ["The onsets rest on HSE06's gap, which is too narrow in such halides, and leave out excitons, which lower a real edge and so take back part of that error. In our tests on five, that gap lay from 1.5 eV under the measured edge of absorption to 0.3 above it.", "The remaining notes are on the crystal's structure and ground state.", "The gap of a halide in r²SCAN+rVV10 is typically 25 to 35% too narrow, by our tests."], "values": {"refractive_index_at_long_wavelengths": 1.69, "electronic_permittivity": 2.85, "refractive_index_at_589_nm": 1.71, "abbe_number": 45, "onset_of_direct_absorption_at_1_per_μm_eV": 5.36, "onset_above_band_gap_eV": 0.41, "onset_of_direct_absorption_at_10_per_μm_eV": 5.95, "direct_absorption_at_589_nm_per_μm": 0, "efficiency_of_an_ideal_solar_cell_0.5_μm_thick_by_direct_absorption_percent": 0.0}, "structure": {"cell": {"a": 10.598}, "sites": [["Cs", "8c", 0.25, 0.25, 0.25], ["K", "4a", 0, 0, 0], ["Ga", "4b", 0.5, 0.5, 0.5], ["Cl", "24e", 0.2767, 0, 0]], "relaxed_in": "r²SCAN+rVV10", "starting_structure": "a calculated one from the Alexandria database"}, "ground_state": {"method": "r²SCAN+rVV10", "program": "dft", "energy_above_hull_meV_per_atom": 16, "magnetic_order": "none"}, "notes_on_the_results": {"notes": ["Every transition is moved up by 0.88 eV, which makes the least direct gap 4.95 eV, as in HSE06. That is also its band gap.", "The transition across r²SCAN+rVV10's least direct gap, at Γ, is forbidden or nearly so: its Kane energy 2|p|²/m is under 0.01 eV. The first transition at that point whose mean Kane energy is 1 eV or more lies 0.40 eV higher.", "Direct absorption that is under 1 per μm, but can still matter in a thick piece, begins at the least direct gap of 4.95 eV.", "Up to 12 eV, the mean ε₂, smoothed by 0.1 eV, has 5 peaks, of which the lowest in energy and the most prominent are 1.1 at 6.1 eV, 5.9 at 8.3 eV, 5.6 at 9.2 eV and 3.6 at 10.7 eV."]}, "run_times": {"this_property": ["HSE06 single point with band energies (10 atoms, 16 k-points, bands at 2 k-points): 11 s on 16 vCPUs (Intel Xeon).", "r²SCAN+rVV10 single point with independent-particle optics (10 atoms, 4×4×4 k-mesh, 94 bands, k·p interpolation between the k-points): 19 s on 4 vCPUs (Intel Xeon).", "r²SCAN+rVV10 single point with independent-particle optics (10 atoms, 4×4×4 k-mesh, 1 k-point for the optics, 26 empty bands): 17 s on 4 vCPUs (Intel Xeon).", "Together these used 5.3 vCPU-minutes."]}}